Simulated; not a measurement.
{"formula": "La2Ir5Ge3", "space_group": "Ibam", "property": "optical response and colour of a metal", "method": {"name": "r²SCAN", "program": "dft", "known_error": "In our tests on 21 metals, its reflectance near 633 nm missed the measured one by 4 percentage points in the median, but by 19 to 28 in copper, TiN and AuAl₂, and in an earlier test by 38 in VN."}, "notes": ["The spectrum is that of independent particles, without local fields or spin–orbit coupling. The free electrons' damping isn't calculated, but taken as 0.1 eV. The transitions between bands are smeared by 0.1 eV, and their lifetimes, which would smooth peaks and dips, are left out.", "A reflectance is a flat surface's at normal incidence, and the colour is that of its mirror reflection in daylight. They and ε are means over polarisations. The film is free-standing and has that mean ε, and the sunlight is AM1.5G. The sphere is far smaller than the wavelength, and a value for a range is a mean over photon energy.", "r²SCAN misplaces the f levels of La, so the transitions from or to them are unreliable.", "The lowest plasmon is taken as the first energy at which ε₁ rises through zero with an ε₂ under 2, or under 5 if that zero is sharp. The strongest peak of energy loss can lie far higher. Over 8 eV ε₁ often grazes zero, so the plasmon can be many eV wide, and another zero could have counted. Its energy hasn't been tested against measurement."], "values": {"unscreened_plasma_energy_of_free_electrons_eV": 2.27, "least_unscreened_plasma_energy_over_polarisations_eV": 1.9, "polarisation_of_plasmon_and_onset": "along c", "lowest_plasmon_eV": 15.45, "interband_onset_eV": null, "reflectance_percent": {"450 nm": 45, "550 nm": 49, "633 nm": 55, "650 nm": 55}, "permittivity_at_633_nm": {"ε1": -1.2, "ε2": 20}, "interband_ε2": {"0.5 eV": 75, "0.75 eV": 51, "1 eV": 39, "1.25 eV": 29, "1.5 eV": 24, "2 eV": 19, "3 eV": 14, "5 eV": 9.3}, "plasmonic_quality_−ε1/ε2_at_633_nm": 0.06, "colour_CIELAB": {"L*": 76, "a*": 2, "b*": 5, "C*": 5}, "sunlight_absorbed_by_an_opaque_piece_percent": 44, "daylight_through_a_10_nm_film_percent": 27, "width_of_hyperbolic_range_eV": 0.0, "absorption_of_a_small_sphere_in_water_um2_per_um3": {"400 to 700 nm": 15, "700 to 1350 nm": 5.3}, "mean_interband_ε2_from_800_to_2500_nm": 41}, "structure": {"cell": {"a": 9.902, "b": 12.89, "c": 5.877}, "sites": [["La", "8j", 0.2341, 0.3647, 0], ["Ir", "4a", 0, 0, 0.25], ["Ir", "8g", 0, 0.2207, 0.25], ["Ir", "8j", 0.1135, 0.6279, 0], ["Ge", "4b", 0.5, 0, 0.25], ["Ge", "8j", 0.1415, 0.1086, 0]], "relaxed_in": "r²SCAN", "starting_structure": "a calculated one from the Alexandria database"}, "ground_state": {"method": "r²SCAN", "program": "dft", "energy_above_hull_meV_per_atom": 51, "magnetic_order": "none"}, "notes_on_the_results": {"notes": ["The free electrons' plasma energy is 2.27 eV (1.9 along a, 2.2 along b and 2.7 along c). The plasmon is given for light polarised along c, where the crystal conducts best. That polarisation's ε₁ first rises through zero at 0.60 eV, but with an ε₂ of 49 that is too damped to count as a plasmon. The lowest zero that is sharp, or has little loss, is the plasmon at 15.45 eV.", "For light polarised along c, the ε₂ of the transitions between bands is already over 1 at 0.3 eV, the lowest energy that is looked at, so no onset is given. A clear window, in which it stays under 1 just above the plasmon, is looked for only where the plasmon lies under 5 eV.", "At 633 nm, by axis, ε is 1.6 + 20i along a, −2.4 + 16i along b and −2.9 + 24i along c. Depending on the polarisation, it reflects 52% along a, 53% along b and 59% along c, a contrast of 7 points.", "The absorption of a small sphere of it in water has no strong, clear peak between 0.5 and 5 eV, but rises to 47 μm² per μm³ by 5 eV. The sphere's plasmon needs ε₁ near −3.5 and a small ε₂.", "From 0.61 eV to 2.81 eV, ε₁ is negative for one polarisation and positive for another, and that is the widest of several such stretches. But to count as hyperbolic it has to be larger in size than ε₂ in both, and no such range is 0.05 eV wide. Within that stretch it comes nearest at 0.84 eV, where ε is −8.5 + 46i along a, −13 + 49i along b and 12 + 48i along c."]}, "run_times": {"this_property": ["r²SCAN single point with independent-particle optics (20 atoms, 192 k-points, 96-point k-mesh for the optics, 358 bands, k·p interpolation between the k-points): 2.2 min on 16 vCPUs (Intel Xeon)."]}}